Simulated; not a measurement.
{"formula": "Hf5Fe4In", "space_group": "P4/mmm", "property": "magnetic moments under pressure", "method": {"name": "r²SCAN, from cells of slightly less and more volume with the shape and atoms relaxed, at 0 K", "program": "dft", "known_error": "In our tests of r²SCAN on three strongly magnetic metals, the net moment's fall with pressure was within 12% of the measured one in two of them, but three times too small in YFe₂, and in 29 crystals whose d ln m/d ln V was 1 or more, another meta-GGA found no magnetic order in half, and typically differed by a factor of two in the rest."}, "notes": ["The values leave out spin–orbit coupling.", "The remaining notes are on the crystal's structure and ground state.", "r²SCAN puts the magnetic metals Cr, Fe and Co too low in energy beside many of their compounds, so one that has been made can seem unstable, most of all where that element is among its competing phases.", "r²SCAN can give a metal moments that are too large, or that the real one lacks, and can choose the wrong order."], "caution": "The crystal's structure or ground state is in some doubt; see the notes after the results.", "values": {"log_moment_slope_with_log_volume": 2.63, "hydrostatic_bulk_modulus_GPa": 132}, "structure": {"cell": {"a": 3.16, "c": 16.837}, "sites": [["Hf", "1a", 0, 0, 0], ["Hf", "2g", 0, 0, 0.186], ["Hf", "2g", 0, 0, 0.3719], ["Fe", "2h", 0.5, 0.5, 0.0938], ["Fe", "2h", 0.5, 0.5, 0.2836], ["In", "1d", 0.5, 0.5, 0.5]], "relaxed_in": "r²SCAN", "starting_structure": "a calculated one from the Alexandria database"}, "ground_state": {"method": "r²SCAN", "program": "dft", "energy_above_hull_meV_per_atom": 85, "magnetic_order": "antiferromagnetic"}, "notes_on_the_results": {"notes": ["With 2% less and more volume (steps of 0.02 in ln V), and the shape and atoms relaxed, in the same magnetic order, the pressure changes by +2.76 and −2.52 GPa, which is a bulk modulus of 132 GPa. Each 1% of volume changes a by 0.33% and c by 0.33%.", "The integral of the spin density's size, which is 0.66 μB per atom, changes by −5.23% when squeezed and by +5.30% when stretched, so d ln m/d ln V is 2.63.", "The remaining notes are on the crystal's structure and ground state.", "In its magnetic order, a distortion strains the crystal by up to 0.9%, which is averaged out in the structure that is given."]}, "run_times": {"this_property": ["r²SCAN relaxation in a fixed cell, 8 runs (20 atoms, 264 k-points, spin-polarised): from 3.4 min (2 steps) to 6.7 min (4 steps) on 16 vCPUs, summing to 34 min."]}}